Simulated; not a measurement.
{"formula": "Li3NbO4", "space_group": "I4/mmm", "property": "effective masses", "method": {"name": "r²SCAN without spin–orbit coupling or phonons, as the bare bands' conductivity masses, averaged over each edge's carriers at 300 K", "program": "The DFT code and BoltzTraP2 26.3.1", "known_error": "In our tests against HSE06 with spin–orbit coupling, r²SCAN's mean masses were 8% off for the electrons of 12 semiconductors and 13% off for the holes of nine, which were mostly too light."}, "notes": ["A carrier's mass is the harmonic mean over directions.", "The distance to the next band is the least at one k-point, among the states within 0.1 eV of the edge.", "Coordinates of k are in the reciprocal axes of the conventional cell.", "The remaining notes are on the crystal's structure and ground state.", "The gap in r²SCAN is typically 20 to 30% too narrow, by our tests."], "caution": "Some of these results are doubtful; see the notes after them.", "values": {"electron_mass_mₑ": 0.54, "electron_masses_by_direction_mₑ": {"in the ab plane": 0.36, "along c": 38}, "electron_density_of_states_mass_mₑ": 1.4, "effective_density_of_conduction_states_at_300_K_per_cm3": 4.3e+19, "conduction_bottom_at": "Γ", "distance_to_the_next_conduction_band_eV": 2.12, "hole_mass_mₑ": 2.0, "hole_masses_by_direction_mₑ": {"in the ab plane": 1.7, "along c": 3.2}, "hole_density_of_states_mass_mₑ": 7.2, "effective_density_of_valence_states_at_300_K_per_cm3": 4.8e+20, "valence_top_at": "near k = (0.5, 0.5, 0.24)", "distance_to_the_next_valence_band_eV": 0.0}, "structure": {"cell": {"a": 4.106, "c": 8.456}, "sites": [["Li", "2a", 0, 0, 0], ["Li", "4d", 0, 0.5, 0.25], ["Nb", "2b", 0, 0, 0.5], ["O", "4c", 0, 0.5, 0], ["O", "4e", 0, 0, 0.2741]], "relaxed_in": "r²SCAN", "starting_structure": "a calculated one from the Materials Project"}, "ground_state": {"method": "r²SCAN", "program": "dft", "energy_above_hull_meV_per_atom": 62, "magnetic_order": "none"}, "notes_on_the_results": {"notes": ["The valence band comes within 0.02 eV of its top at Γ too.", "HSE06 puts a band edge in another valley, so the masses may differ from these.", "The remaining notes are on the crystal's structure and ground state.", "The crystal lies 62 meV per atom above another structure of this formula, a measured one (COD 2009724) in space group I-43m."]}, "run_times": {"this_property": ["r²SCAN single point with band energies, 7 runs (8 atoms, 128 k-points): from 5 s (bands at 1 k-point) to 10 s (bands at 320 k-points) on 4 vCPUs (AMD EPYC), summing to 57 s.", "BoltzTraP2, band interpolation and Boltzmann transport (8 atoms, 4 bands, 740 irreducible k-points): 57 s on 4 vCPUs (AMD EPYC).", "Together these used 7.6 vCPU-minutes."]}}